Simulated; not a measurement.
{"formula": "HfNbMn", "space_group": "I4mm", "property": "orbital make-up of the electronic states", "method": {"name": "r²SCAN, with Löwdin's projections of the states", "program": "our DFT code", "known_error": "In our tests on 61 crystals, our DFT code and VASP agreed within 0.05 eV on a centre and 1 point on a share nine times in ten, but another choice of orbitals often changes a share by 10 to 60% of itself, and typically moves a centre by 0.1 eV, or by 0.3 for an early metal's d and 0.7 for a metal's p."}, "notes": ["Our DFT code projects the states on free atoms' orbitals, made orthogonal by Löwdin's method, and our own script averages over energy, so counts and shares are approximate.", "A shell's centre is the mean energy of the middle 80% of its filled states, over all its element's atoms, and its marks are the means around their 10% and 90% points. Its count includes its share of the bonds, so a formally empty shell has one too.", "Energies are from the Fermi level, and states are counted down to −12 eV, or −17 for Hf 5d and Nb 4d. A shell may have gaps between its marks, so its centre is a mean and needn't be a level. Weight in a distant band can pull a mark far out, and the centre too.", "Densities of states are of both spins, and are converged to about 5%, except beside narrow peaks and in dips. Those at the Fermi level are averaged over about 0.1 eV, so beside a steep edge they take in its tail.", "The rest of the states lies in shells that aren't named, such as most elements' outer s, or in no orbital, as between the atoms. Most metals' empty p shells aren't projected on, so their neighbours' counts and shares take in part of that weight.", "These states are calculated without spin–orbit coupling, which would split Hf 5d."], "values": {"filled_shells": {"Hf 5d": {"electrons_per_atom": 3.1, "centre_eV": -1.94, "lower_mark_eV": -3.7, "upper_mark_eV": -0.4}, "Nb 4d": {"electrons_per_atom": 4.3, "centre_eV": -2.03, "lower_mark_eV": -3.7, "upper_mark_eV": -0.5}, "Mn 3d": {"electrons_per_atom": 5.9, "centre_eV": -1.5, "lower_mark_eV": -3.0, "upper_mark_eV": -0.5}}, "states_at_the_fermi_level_per_eV_per_atom": 0.85, "mean_states_per_eV_per_atom_in_ranges_from_the_fermi_level": {"−1.5 to 0 eV": 1.45, "−0.3 to 0 eV": 0.83, "0 to 0.3 eV": 0.68, "0 to 1.5 eV": 0.75}, "shares_at_the_fermi_level_percent": {"Mn 3d": 30, "Nb 4d": 27, "Hf 5d": 24, "the rest": 19}, "states_at_the_fermi_level_per_eV_per_atom_of_its_element": {"Hf 5d": 0.62, "Nb 4d": 0.68, "Mn 3d": 0.77}}, "structure": {"cell": {"a": 3.135, "c": 10.085}, "sites": [["Hf", "2a", 0, 0, 0], ["Nb", "2a", 0, 0, 0.3021], ["Mn", "2a", 0, 0, 0.6631]], "relaxed_in": "r²SCAN", "starting_structure": "a calculated one from the Alexandria database"}, "ground_state": {"method": "r²SCAN", "program": "our DFT code", "energy_above_hull_meV_per_atom": 140, "magnetic_order": "none"}, "notes_on_the_results": {"notes": ["Within 1.5 eV of the Fermi level the density of states, per eV and atom and averaged over about 0.1 eV, is highest (2.02) at −1.40 eV. It stays above half of that from −2.03 to −0.33 eV, which reaches beyond those 1.5 eV. Within 1.5 eV of the Fermi level it is lowest (0.41) at +0.60 eV."]}, "run_times": {"this_property": ["Our DFT code, r²SCAN single point with density of states (3 atoms, 12×12×12 k-mesh, 22×22×22 k-mesh for the density of states): 67 s on 4 vCPUs (Intel Xeon)."]}}